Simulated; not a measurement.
{"formula": "Mn2Ge", "space_group": "P6_3/mmc", "property": "phonon-limited electrical resistivity", "method": {"name": "An attempt at harmonic phonons and their coupling to each spin's electrons by linear response in PBEsol, without spin–orbit coupling", "program": "dft", "known_error": "It leaves out magnons and disorder of the spins, and in our tests it gave 0.24 to 0.79 times the measured resistivities of seven magnets that are ordered at 300 K, and Fe's current a polarisation of 21%, against 77% measured in a film (arXiv:2412.20531)."}, "notes": ["It's in PBEsol since the DFT code's linear response in r²SCAN doesn't take magnets.", "The remaining notes are on the crystal's structure and ground state.", "A real form can lie above another if it is made at high pressure or temperature. DFT can also misrank two forms, as r²SCAN puts rutile above anatase, and hcp Co above bcc.", "A non-collinear magnetic order, of which none was calculated, may be lower.", "r²SCAN can give a metal moments that are too large, or that the real one lacks, and can choose the wrong order.", "r²SCAN's large moments on Mn made several metals' volumes over 5% too large in our tests."], "caution": "Some of these results are doubtful; see the notes after them.", "values": {"resistivity_300K_microohm_cm": null}, "structure": {"cell": {"a": 4.326, "c": 5.338}, "sites": [["Mn", "2a", 0, 0, 0], ["Mn", "2c", "1/3", "2/3", 0.25], ["Ge", "2d", "1/3", "2/3", 0.75]], "relaxed_in": "r²SCAN", "starting_structure": "a calculated one from the Materials Project"}, "ground_state": {"method": "r²SCAN", "program": "dft", "energy_above_hull_meV_per_atom": 29, "magnetic_order": "antiferromagnetic"}, "notes_on_the_results": {"notes": ["No value is given. PBEsol loses or turns 41% of its moments, so the response would be of another state than the ground state's. Either state may be the real one.", "In PBEsol it has an imaginary harmonic phonon, of 5.9i meV at Γ, as folded into the magnetic cell's zone. In this magnetic order the crystal may distort, or be held by its atoms' own motion, or the functional may be wrong. In that phonon, Mn has 70% of the atoms' mean square displacement and Ge 30%. Of the mean square motion between Mn and its nearest neighbours (Ge and Mn), 5% is along the bonds and the rest across them. The run stops at the first phonon past about 2.5i meV, so any that it hadn't reached may be more strongly imaginary.", "The run wasn't on the structure given, but on the one to which it relaxes again in PBEsol.", "The remaining notes are on the crystal's structure and ground state.", "Another structure of this formula, one built by analogy with a form of Ni₂Ge, in space group Pnma, lies 15 meV per atom below the crystal.", "In its magnetic order, a distortion strains the crystal by up to 0.6% and shifts atoms by up to 0.03 Å, which is averaged out in the structure that is given."]}, "run_times": {"this_property": ["PBEsol single point (12 atoms, 72 k-points, spin-polarised): 12 s on 4 vCPUs (AMD EPYC).", "PBEsol single point (12 atoms, 630 k-points, spin-polarised): 15 s on 16 vCPUs (AMD EPYC).", "PBEsol relaxation, 2 runs (12 atoms, spin-polarised): 17 s (280 k-points, 4 steps) and 20 s (224 k-points, 8 steps) on 16 vCPUs (AMD EPYC).", "PBEsol DFPT electron–phonon coupling with its ground state and Boltzmann resistivity, stopped early after an imaginary phonon (12 atoms, 324 k-points, 12-point q-mesh, spin-polarised): 14 min on 60 vCPUs (Intel Xeon).", "Together these used 14 vCPU-hours."]}}